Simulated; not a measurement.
{"formula": "Zn2SnSiN4", "space_group": "Pmn2_1", "property": "point defect", "of": {"defect": "Al on Zn's site"}, "method": {"name": "r²SCAN supercell at one k-point, searched from several starting structures in PBEsol, corrected for its size, and set against HSE06's band edges", "program": "VASP 6.6.1, with our DFT code for the band edges and the permittivity, and pydefect 0.10.1 for the correction"}, "notes": ["Charges from +1 to −1 were calculated, in a supercell of 64 atoms whose images lie 10.0 Å apart. There, at one mean-value k-point, away from Γ, VASP relaxed eleven defect structures with PBEsol, and then, with r²SCAN, the best at each charge that the defect held. A relaxation stops, often at its first step in the second functional, once it is predicted to gain under 4 meV more in the first or 8 meV in the second, and that gain is counted. One that runs out of steps may have up to 50 meV left. The size correction (after Kumagai and Oba) uses a static permittivity of 9.6 to 11.1 by axis.", "The remaining notes are on the crystal's structure and ground state.", "The gap in r²SCAN is typically 20 to 30% too narrow, by our tests."], "caution": "Some of these results are doubtful; see the notes after them.", "values": {"host_band_gap_eV": 2.55, "stable_charges": [1, 0], "transition_levels": [{"charges": "+1/0", "above_valence_band_eV": 2.52, "below_conduction_band_eV": 0.03, "kind": "shallow donor"}], "formation_energy_with_fermi_level_at_valence_band_top_eV": {"+1": -1.16, "0": 1.36}, "formation_energy_with_fermi_level_in_mid_gap_eV": 0.12, "growth_for_these_energies": {"chemical_potentials_from_elements_at_0_K_eV": {"Al": -3.08, "Zn": 0.0}, "in_equilibrium_with": ["the phases into which the crystal would decompose, in its place", "elemental Sn", "elemental Zn", "solid ZnSnN₂ from the Materials Project", "solid AlN from the Materials Project"]}}, "structure": {"cell": {"a": 6.348, "b": 5.623, "c": 5.256}, "sites": [["Zn", "4b", 0.2486, 0.1654, 0], ["Sn", "2a", 0, 0.347, 0.5001], ["Si", "2a", 0, 0.6733, 0.0013], ["N", "2a", 0, 0.3771, 0.8934], ["N", "2a", 0, 0.6765, 0.3331], ["N", "4b", 0.2246, 0.8224, 0.8881]], "relaxed_in": "r²SCAN", "starting_structure": "a calculated one from the Alexandria database"}, "ground_state": {"method": "r²SCAN", "program": "our DFT code", "energy_above_hull_meV_per_atom": 21, "magnetic_order": "none"}, "notes_on_the_results": {"notes": ["Aligned by the mean electrostatic potential, HSE06's valence-band top lies 0.69 eV below r²SCAN's, and its conduction-band bottom 0.24 eV above r²SCAN's, whose gap is 1.63 eV with the supercell's settings. These values leave out spin–orbit coupling, which hardly changes the ground state's gap. Unless it is said below, a deep level stays put while those edges move, so its depth changes by that edge's shift.", "The level (+1/0) is shallow: no deeper state of its electron was found by a search that began in PBEsol, and a hydrogen-like model with a calculated band mass of 0.23 free-electron masses binds it by roughly 0.029 eV.", "At a charge of +1, it has 4 N at 1.91 to 1.94 Å, where Zn had 4 N at 2.02 to 2.05 Å.", "By these energies the crystal can't form from N₂ at 1000 K and 1 bar (−1.03 eV for N), so, of the growths that its competing phases allow, the one that needs the least of that gas is taken, whether or not it is the best. These energies put the crystal 21 meV per atom above its competing phases of other formulas, which is within the functional's error, so it is taken as level with them, which narrows the chemical potentials' range or fixes them.", "At a charge of −1 the extra electrons spread widely from each of the search's usual starting structures that settled in PBEsol, whose conduction band lies too low. So four distorted starting structures were relaxed again at a k-point where that band lies 0.55 eV higher. The lowest structure that kept those electrons localised was relaxed in r²SCAN at the usual k-point, and kept them there too.", "With the Fermi level at the valence-band top, the formation energy is 5.18 eV at a charge of −1. By these runs that charge is never stable, and in a larger cell the defect may not keep it.", "With the Fermi level less than 1.16 eV above the valence-band top its energy is below zero, so it would form until it had pushed the Fermi level back.", "Only the nearest neighbours are listed, so longer bonds may be left out. HSE06 often makes so wide a gap too narrow, by a few tenths of an eV or, in the widest, by over 2 eV, so levels may lie further from one edge or both than is given, and one just inside the true gap may be missed. The edges' error also passes into the formation energies of charged states, and of those with a shallow or localised carrier."], "on_the_method": {"known_error": "Twenty donors' levels were 0.15 eV from measured ones on average, but the seven deeper than 0.1 eV were 0.4 off and the worst 1.4; formation energies were 0.5 eV off for Schottky and Frenkel pairs, nearly all in halides, and a like calculation of neutral oxygen vacancies was 0.8 eV off."}}, "run_times": {"this_property": ["Our DFT code, r²SCAN single point (16 atoms, 48 k-points): 18 s on 4 vCPUs (Intel Xeon Platinum 8124M).", "Our DFT code, HSE06 single point (16 atoms, 54 k-points): 41 s on 16 vCPUs (AMD EPYC).", "Our DFT code, r²SCAN single point with band energies (16 atoms, 108 k-points, bands at 4 k-points): 18 s on 4 vCPUs (AMD EPYC).", "Our DFT code, r²SCAN DFPT Γ-point phonons, permittivity and Born charges with their ground state (16 atoms, 96 k-points, further k-points of its own for the field's response): 69 s on 16 vCPUs (AMD EPYC).", "pydefect, finite-size charge corrections, 17 runs: 2 to 3 s each on 4 vCPUs (AMD EPYC), summing to 40 s.", "Its runs, timed or not, include those on the perfect crystal, and any on an element, but not those behind its hull of competing phases."]}}